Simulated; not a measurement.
{"formula": "Lu3Co", "space_group": "Pnma", "property": "plasma frequency and Fermi velocity", "method": {"name": "r²SCAN", "program": "The DFT code and BoltzTraP2 26.3.1", "known_error": "In our tests on 28 metals, its plasma frequencies missed the measured ones by 13% in the median and were mostly too high, most of all in the magnets Fe and FeSn, at 1.7 and 2.6 times the measured."}, "notes": ["BoltzTraP2 interpolated the bands from 1752 irreducible k-points. The sums over the Fermi surface are at 300 K, without spin–orbit coupling. The plasma frequency is Drude's, unscreened. All electrons are taken to have one mean free path λ, which isn't calculated. Correlations that make electrons heavier are left out.", "These are the figures of the magnetic order that is given, and can change much with that order.", "The remaining notes are on the crystal's structure and ground state.", "r²SCAN puts the magnetic metals Cr, Fe and Co too low in energy beside many of their compounds, so one that has been made can seem unstable, most of all where that element is among its competing phases."], "caution": "The crystal's structure or ground state is in some doubt; see the notes after the results.", "structure": {"cell": {"a": 6.758, "b": 8.991, "c": 6.096}, "sites": [["Lu", "4c", 0.0426, 0.25, 0.1318], ["Lu", "8d", 0.1759, 0.0652, 0.6783], ["Co", "4c", 0.3915, 0.25, 0.964]], "relaxed_in": "r²SCAN", "starting_structure": "a calculated one from the Materials Project"}, "values": {"plasma_frequency_eV": 1.78, "rms_fermi_velocity_1e5_m_per_s": 1.7, "resistivity_times_mean_free_path_1e-16_ohm_m2": 29.5, "lowest_plasma_frequency_eV": 1.38, "highest_plasma_frequency_eV": 2.09, "resistivity_times_mean_free_path_along_best_axis_1e-16_ohm_m2": 22.6, "resistivity_times_mean_free_path_along_worst_axis_1e-16_ohm_m2": 47.2}, "ground_state": {"method": "r²SCAN", "program": "dft", "energy_above_hull_meV_per_atom": 9, "magnetic_order": "antiferromagnetic", "kind_of_order_is_decided_in_this_method": false}, "notes_on_the_results": {"notes": ["The plasma frequency is 2.09 eV along c, 1.80 along b and 1.38 along a, with a root mean square of 1.78. On their own k-mesh, these sums have 0.97 states per eV and atom at the Fermi level.", "The resistivity times λ is 22.6 × 10⁻¹⁶ Ω m² along c, 27.6 along b and 47.2 along a, with a harmonic mean of 29.5.", "The remaining notes are on the crystal's structure and ground state.", "The magnetic order is undecided, since the lowest states are too close to rank with confidence. DFT often gives a metal weak moments that the real one lacks, so this one's may not be real."]}, "run_times": {"this_property": ["r²SCAN single point with band energies, 27 runs (16 atoms, 240 k-points, spin-polarised): from 3.1 min (bands at 132 k-points) to 5.1 min (bands at 160 k-points) on 16 vCPUs (AMD EPYC), summing to 1.8 h.", "BoltzTraP2, band interpolation and Boltzmann transport, 5 runs (16 atoms, 22 bands): from 3 s (108 irreducible k-points) to 23 s (1,752 irreducible k-points) on 4 vCPUs (AMD EPYC), summing to 42 s.", "Together these used 30 vCPU-hours."]}}